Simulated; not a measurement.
{"formula": "MgGa3", "space_group": "Pm-3m", "property": "relaxed structure and formation energy", "method": {"name": "r²SCAN", "program": "dft", "known_error": "On alloys and other crystals with few anions or none in our tests, it missed measured formation enthalpies by 0.05 eV per atom and volumes by 1.5% on average. Its competing phases and elements may have used any of our builds. Put on one zero, their energies agreed within 0.13 meV per atom in nine of ten, but about one magnetic run in fifty ended in another state."}, "notes": ["A learned potential took the relaxation's first steps, and DFT finished it. No distortion of lower symmetry was looked for, except any that an order of spins or orbitals brings, so the crystal may be unstable against one.", "The hull is built from a list of measured and predicted phases of these elements, in the same method. Most of those were relaxed by a learned potential and then loosely by DFT, which in a few left the potential's cell as it was.", "The states at the Fermi level are averaged over about 0.1 eV.", "The formation energy is relative to hcp Mg and α-Ga.", "The relaxed crystal is itself among the listed phases, one from the Materials Project."], "structure": {"cell": {"a": 4.144}, "sites": [["Mg", "1a", 0, 0, 0], ["Ga", "3c", 0, 0.5, 0.5]], "relaxed_in": "r²SCAN", "before_relaxation": {"source": "a calculated one from the Materials Project", "space_group": "Pm-3m", "cell": {"a": 4.128}, "sites": [["Mg", "1a", 0, 0, 0], ["Ga", "3c", 0, 0.5, 0.5]]}}, "values": {"formation_energy_eV_per_atom": -0.042, "energy_above_hull_meV_per_atom": 78, "cohesive_energy_eV_per_atom": 2.6, "band_gap_eV": 0.0, "states_at_fermi_level_per_eV_per_atom": 0.3, "unenhanced_sommerfeld_coefficient_mJ_per_K2_per_mol_of_atoms": 0.71, "density_g_per_cm3": 5.45, "volume_Å3_per_atom": 17.79, "magnetic_order": "none", "dimensions_of_bonding": 3, "is_polar": false, "nearest_neighbours_Å": {"Mg–Ga": 2.93}, "neighbours": {"Mg": "12 Ga at 2.93 Å [cuboctahedron]", "Ga": "4 Mg at 2.93 Å and 8 Ga at 2.93 Å [cuboctahedron]"}, "lowest_mixture_of_other_formulas": [{"formula": "Mg2Ga5", "space_group": "I4/mmm", "share_of_atoms": 0.875, "formation_energy_eV_per_atom": -0.137, "structure_is_from": "the Materials Project"}, {"formula": "Ga", "share_of_atoms": 0.125}], "energy_above_that_mixture_meV_per_atom": 78}, "notes_on_the_results": {"notes": ["Another structure of this formula, one from the Materials Project in space group I4/mmm, lies 12 meV per atom above the crystal.", "No moments survive from a start with parallel spins."]}, "run_times": {"relaxation_and_ground_state": ["r²SCAN single point, 3 runs (4 atoms): from 3 s (500 k-points, spin-polarised, light settings) to 5 s (128 k-points, spin-polarised) on 4 vCPUs (AMD EPYC), summing to 11 s.", "r²SCAN relaxation, 2 runs (4 atoms, 4 steps): 4 s (500 k-points) and 11 s (3,456 k-points) on 4 vCPUs (AMD EPYC).", "r²SCAN single point with band energies (4 atoms, 686 k-points, bands at 118 k-points): 6 s on 4 vCPUs (AMD EPYC).", "Together these used 2.1 vCPU-minutes."]}}